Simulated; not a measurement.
{"material": "amorphous Al₃₇B₃₃Si₃₀ oxide", "family": "silicate glasses and oxynitrides", "design": {"base": "Si", "second": "B", "second_percent": 33, "third": "Al", "third_percent": 37, "fourth": null, "fourth_percent": 0, "nitrogen": 0}, "nominal_atomic_percent": {"Al": 13.96, "B": 12.45, "O": 62.26, "Si": 11.32}, "method": "One cell of this glass, which learned potentials quenched from the melt and DFT then relaxed. One cell's values scatter about the glass's. Springs kept the hot anions from pairing. So fast a quench leaves more disorder than a real glass has, and the composition may really crystallise or unmix. VASP then calculated the cells in r²SCAN+rVV10 at one k-point, without spin. A cell counts as relaxed if no force is over 0.15 eV/Å. A learned potential proposes how the ions follow a strain or a field, and directions in which it slides are pinned. That can leave one cell's modulus a fifth too high. The moduli are Voigt's averages, an upper bound. Neighbours are counted within 1.32 times the cation's usual distance to its three nearest anions, and their means are over the cations. The mean bond length averages each kind of bond's median. The formation energy is from the elements' crystals and molecules, whose runs had their own cutoff and k-meshes, with no correction. The electrons' responses are plain r²SCAN's. The spectrum is of independent electrons on a finer mesh, with the empty bands raised by HSE06's shift. Tauc's line is fitted where α is 30,000 to 200,000 per cm, and no gap is given where it ends well below the cells' lowest transitions. The index is at 633 nm, from ε∞ in a finite field, with that spectrum's dispersion.", "check_against_measurements": {"summary": "Against measurements on dense films and bulk glasses of oxides and oxynitrides, this method's mean error, and its root-mean-square error in a change, were: density 1% low and 5% (45 cases); Young's modulus 18% low and 21% (29 cases); index 1% high and 3% (34 cases); dielectric constant κ 3% low and 37% (76 cases); Tauc gap 13% low and 23% (31 cases, and 1 with no value). Over amorphous materials of all sorts, they were 1% high and 2% for 50 bond lengths, and 1% high and 13% for 53 coordination numbers. No formation energy or thermal conductivity was compared.", "properties": {"density": {"bar": "met", "least_change_taken_as_resolved": "12%"}, "Young's modulus": {"bar": "missed, with an error in a change of 21% (23% among films), against a bar of 11% and 64% for predicting no change", "least_change_taken_as_resolved": "26%"}, "refractive index": {"bar": "missed, with an error in a change of 4.1% among films, against a bar of 3.5% and 19% for predicting no change", "least_change_taken_as_resolved": "7%"}, "dielectric constant κ": {"bar": "missed, with an error in a change of 37% (45% among films), against a bar of 15% and 90% for predicting no change", "least_change_taken_as_resolved": "57%"}, "Tauc gap": {"bar": "missed, with an error in a change of 23%, against a bar of 9% and 39% for predicting no change", "least_change_taken_as_resolved": "26%"}, "mean bond length": {"bar": "missed, with an error in a change of 2.7% among films, against a bar of 2% and 22% for predicting no change", "least_change_taken_as_resolved": "4%"}, "mean coordination number": {"bar": "missed, with an error in a change of 13% (15% among films), against a bar of 10% and 69% for predicting no change", "least_change_taken_as_resolved": "17%"}}}, "atoms_in_the_cell": {"Al": 14, "B": 12, "O": 63, "Si": 12}, "density_g_per_cm3": 2.293, "youngs_modulus_gpa": 71.666, "mean_coordination": 3.789, "mean_bond_length_angstrom": 1.625, "formation_energy_ev_per_atom": -2.881, "static_dielectric_constant": 4.473, "refractive_index": 1.511, "tauc_gap_ev": 6.77, "bulk_modulus_gpa": 44.88, "shear_modulus_gpa": 29.041, "electronic_dielectric_constant": 2.257, "hse06_gap_between_levels_at_gamma_ev": 6.239, "failures": [], "structure_from_the_learned_potential": {"cubic_cell_side_angstrom": 11.031, "positions_angstrom": {"Al": [[10.533, 10.499, 3.206], [4.35, 6.264, 1.784], [0.184, 7.07, 2.716], [4.594, 5.463, 5.692], [1.568, 9.192, 1.578], [10.67, 10.274, 8.64], [5.153, 9.672, 8.679], [4.188, 1.46, 4.583], [3.592, 1.512, 9.753], [8.088, 10.853, 2.232], [8.297, 8.219, 8.668], [0.103, 4.443, 6.095], [6.741, 8.284, 0.571], [6.056, 5.679, 10.541]], "B": [[2.025, 6.569, 6.315], [8.643, 6.389, 10.607], [9.005, 3.313, 10.632], [10.444, 10.796, 0.312], [1.797, 10.448, 10.297], [0.452, 4.375, 3.326], [2.715, 6.984, 4.079], [8.358, 0.275, 4.939], [4.375, 2.84, 7.109], [4.69, 3.989, 3.29], [3.919, 10.448, 2.77], [10.721, 5.089, 10.507]], "O": [[1.011, 5.132, 10.746], [6.607, 8.609, 8.175], [3.364, 6.313, 0.39], [7.067, 0.207, 5.36], [5.661, 6.629, 6.386], [7.147, 1.517, 7.722], [3.993, 2.292, 8.255], [4.663, 0.044, 9.864], [2.072, 0.684, 9.909], [9.483, 6.645, 3.112], [4.243, 4.088, 6.678], [4.738, 10.48, 1.611], [7.524, 4.109, 7.446], [1.726, 7.687, 7.042], [3.179, 6.617, 5.42], [9.95, 10.969, 10.123], [9.001, 3.008, 0.923], [3.631, 7.09, 3.105], [8.179, 4.16, 3.058], [3.724, 8.743, 8.39], [9.625, 9.03, 8.138], [11.018, 0.315, 7.329], [4.45, 10.954, 3.896], [5.129, 4.274, 10.493], [5.064, 4.973, 4.112], [1.498, 5.346, 6.404], [2.679, 9.928, 2.673], [7.386, 9.481, 1.561], [10.464, 4.587, 4.387], [0.14, 8.977, 2.725], [9.803, 10.967, 1.543], [8.03, 2.812, 9.802], [1.834, 7.173, 9.539], [0.294, 2.604, 5.908], [8.08, 7.71, 10.408], [1.393, 7.112, 4.042], [0.561, 5.272, 2.393], [1.275, 9.602, 9.076], [3.962, 2.175, 0.306], [7.796, 5.376, 10.698], [4.591, 2.689, 3.467], [5.363, 10.653, 7.285], [8.844, 10.491, 3.901], [9.944, 5.106, 7.118], [1.212, 3.265, 3.54], [5.591, 6.421, 9.076], [10.106, 3.946, 10.121], [6.388, 3.075, 1.345], [0.389, 0.745, 3.923], [7.791, 1.463, 2.69], [5.915, 6.75, 1.022], [9.213, 1.134, 5.542], [5.115, 1.91, 6.11], [9.993, 6.29, 10.586], [8.179, 5.567, 5.249], [2.584, 1.674, 5.152], [4.379, 4.437, 1.961], [7.908, 6.661, 7.72], [1.159, 7.489, 1.107], [0.742, 10.339, 0.402], [5.472, 8.979, 10.559], [2.823, 9.604, 11.025], [9.572, 2.487, 7.748]], "Si": [[4.403, 10.078, 0.112], [6.211, 0.76, 6.648], [1.862, 6.505, 10.994], [6.209, 7.038, 7.786], [2.206, 8.303, 8.482], [4.925, 3.356, 0.727], [1.18, 1.974, 4.534], [8.987, 5.323, 3.851], [7.82, 2.921, 2.034], [8.407, 5.333, 6.834], [10.272, 1.525, 6.683], [8.046, 2.754, 8.201]]}}, "structure_relaxed_by_dft": {"cubic_cell_side_angstrom": 11.029, "positions_angstrom": {"Al": [[10.535, 10.495, 3.2], [4.357, 6.266, 1.782], [0.181, 7.076, 2.716], [4.601, 5.468, 5.687], [1.577, 9.186, 1.574], [10.671, 10.275, 8.629], [5.145, 9.667, 8.675], [4.185, 1.466, 4.587], [3.592, 1.514, 9.749], [8.091, 10.855, 2.236], [8.296, 8.225, 8.659], [0.094, 4.438, 6.096], [6.747, 8.287, 0.561], [6.047, 5.679, 10.529]], "B": [[2.024, 6.564, 6.302], [8.641, 6.388, 10.604], [9.007, 3.298, 10.639], [10.441, 10.788, 0.31], [1.795, 10.438, 10.296], [0.447, 4.383, 3.32], [2.721, 6.992, 4.072], [8.357, 0.279, 4.939], [4.373, 2.846, 7.11], [4.695, 3.986, 3.289], [3.918, 10.434, 2.785], [10.722, 5.082, 10.514]], "O": [[1.018, 5.127, 10.751], [6.603, 8.614, 8.175], [3.373, 6.306, 0.388], [7.065, 0.215, 5.36], [5.665, 6.635, 6.378], [7.134, 1.511, 7.727], [3.989, 2.293, 8.254], [4.657, 0.042, 9.86], [2.079, 0.674, 9.903], [9.477, 6.648, 3.115], [4.249, 4.095, 6.672], [4.733, 10.475, 1.617], [7.523, 4.111, 7.462], [1.721, 7.679, 7.033], [3.184, 6.614, 5.412], [9.947, 10.956, 10.114], [8.998, 3.015, 0.941], [3.638, 7.099, 3.095], [8.159, 4.167, 3.074], [3.717, 8.736, 8.389], [9.618, 9.044, 8.113], [0.009, 0.323, 7.327], [4.452, 10.957, 3.904], [5.137, 4.262, 10.481], [5.072, 4.973, 4.11], [1.495, 5.339, 6.368], [2.683, 9.896, 2.692], [7.39, 9.489, 1.548], [10.45, 4.588, 4.389], [0.137, 8.97, 2.714], [9.802, 10.966, 1.543], [8.031, 2.788, 9.812], [1.834, 7.162, 9.53], [0.288, 2.605, 5.897], [8.081, 7.716, 10.398], [1.395, 7.117, 4.038], [0.555, 5.283, 2.389], [1.267, 9.589, 9.074], [3.96, 2.165, 0.313], [7.785, 5.38, 10.685], [4.587, 2.685, 3.463], [5.354, 10.648, 7.284], [8.85, 10.491, 3.9], [9.95, 5.105, 7.135], [1.204, 3.269, 3.532], [5.584, 6.424, 9.066], [10.101, 3.941, 10.124], [6.385, 3.07, 1.351], [0.391, 0.748, 3.909], [7.79, 1.464, 2.707], [5.916, 6.756, 1.009], [9.215, 1.135, 5.545], [5.108, 1.909, 6.11], [9.994, 6.287, 10.606], [8.178, 5.57, 5.267], [2.582, 1.687, 5.153], [4.386, 4.439, 1.954], [7.909, 6.665, 7.729], [1.169, 7.485, 1.106], [0.745, 10.335, 0.405], [5.477, 8.983, 10.554], [2.825, 9.592, 0.003], [9.565, 2.48, 7.748]], "Si": [[4.404, 10.075, 0.115], [6.202, 0.758, 6.647], [1.869, 6.5, 10.988], [6.209, 7.043, 7.78], [2.198, 8.297, 8.473], [4.925, 3.352, 0.724], [1.177, 1.98, 4.527], [8.977, 5.329, 3.863], [7.816, 2.925, 2.048], [8.412, 5.334, 6.852], [10.275, 1.527, 6.683], [8.038, 2.746, 8.208]]}}, "run_times": ["melt and quench on the learned potential PET-MAD-S 1.6 (with VASP's single points, to correct its pressure), 6 runs (98 to 101 atoms): 4,633 to 8,493 s each on 4 vCPUs (AMD EPYC).", "r²SCAN+rVV10 relaxation in VASP, 6 runs (98 to 101 atoms): 257 to 390 s each on 16 vCPUs (AMD EPYC, Intel Xeon).", "r²SCAN response to a field in VASP, 4 runs (98 to 101 atoms): 736 to 2,237 s each on 16 vCPUs (AMD EPYC, Intel Xeon).", "r²SCAN response to a field in VASP (again, by damped steps, as the Born charges had missed their sum rule), 3 runs (98 to 101 atoms): 1,386 to 2,774 s each on 16 vCPUs (AMD EPYC, Intel Xeon).", "r²SCAN+rVV10 force constants in VASP, 4 runs (98 to 101 atoms): 601 to 829 s each on 16 vCPUs (AMD EPYC, Intel Xeon).", "r²SCAN+rVV10 elastic constants in VASP, 6 runs (98 to 101 atoms): 724 to 1,441 s each on 16 vCPUs (AMD EPYC).", "HSE06 levels in VASP, 4 runs (98 to 101 atoms): 103 to 296 s each on 16 vCPUs (AMD EPYC, Intel Xeon).", "r²SCAN optical spectrum in VASP, 4 runs (98 to 101 atoms): 451 to 568 s each on 16 vCPUs (AMD EPYC, Intel Xeon)."]}